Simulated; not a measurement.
{"formula": "EuSe", "space_group": "Fm-3m", "property": "the gap and the moments in HISS, a hybrid with two range separations", "method": {"name": "a middle-range hybrid, starting from the crystal as relaxed in r²SCAN+rVV10", "program": "our DFT code", "run_in": "HISS", "in_general": "HISS has exact exchange only at middle range (Lucero et al., 2012). Spin–orbit coupling and zero-point motion are left out. Allowing for those, in our tests it usually beat HSE06 in main-group semiconductors above 1.5 eV (tetrahedral ones mostly within 0.3), copper and silver halides, and wide-gap ionic crystals, though there it stays too narrow. Narrower gaps were too wide, and transition-metal oxides' by up to 3 eV. Our DFT code gives the levels and the moments, and our own scripts find the band edges among them.", "caveats": ["The ground state's runs didn't search the filling of the open d or f shell, so a state of lower energy, perhaps with a gap, may have been missed.", "With divalent europium a hybrid's gap can depend on the code. In HSE06, on the same structures of 18 such crystals, VASP's gap was 6 to about 75% narrower than that of our DFT code, with a median of 13%. The difference was mostly about 0.2 eV, so it matters most in narrow gaps. Our DFT code is probably nearer to HSE06's own result, since its all-electron and PAW gaps agreed within 3% in three such crystals, though no independent code has confirmed that.", "The authors of HISS fitted its three parameters partly to the band gaps of a small set of solids, and this crystal may have been among them."]}, "notes": ["Our DFT code calculated the crystal as relaxed in r²SCAN+rVV10, with no atom moved and in its magnetic order, in HISS, which has exact exchange only at middle range, on PBE: at most 36%, where two electrons are 0.8 Å apart, and none where they meet or are far apart."], "structure": {"cell": {"a": 6.078}, "sites": [["Eu", "4a", 0, 0, 0], ["Se", "4b", 0.5, 0.5, 0.5]], "relaxed_in": "r²SCAN+rVV10", "starting_structure": "a measured one from the Crystallography Open Database"}, "values": {"band_gap_by_HISS_in_eV": 1.06, "excess_of_the_least_direct_gap_over_the_band_gap_by_HISS_in_eV": 0.41}, "notes_on_the_results": {"notes": ["Band gap (HISS): 1.06 eV, indirect, from Γ to X. Both edges belong to the majority spin. The least direct gap within one spin is 1.46 eV, at X. With divalent europium the gap in other hybrids depends on the code: VASP's is usually narrower than our DFT code's.", "Band gap (r²SCAN+rVV10): none, as the valence and conduction bands overlap, by at least 0.19 eV. The density of states at the Fermi level, averaged over about 0.1 eV, is 0.28 per eV per atom. Its spin polarisation is 93%, in favour of the majority spin. It is on the verge of being a half-metal, and isn't counted as one: the minority spin has a gap of 2.46 eV, with the Fermi level within 0.05 eV of its upper edge. But r²SCAN puts europium's filled 4f states too high, which often closes a gap, and makes what is said of the two spins unreliable. The electrons here nearly fill whole bands, so the real crystal may well be a semiconductor.", "Moments in HISS: Eu 6.91 (6.83 before) μB, with a net moment of 7.00 μB per formula unit."]}, "run_times": {"this_calculation": ["Our DFT code, HISS single point with band energies, 2 runs (2 atoms, 7×7×7 k-mesh, spin-polarised): 42 s (bands at 3 k-points) and 75 s (bands at 6 k-points) on 16 vCPUs."]}}